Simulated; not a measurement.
{"formula": "C18H18ClNO", "space_group": "P-1", "property": "orbital make-up of the electronic states", "method": {"name": "r²SCAN+rVV10, with Löwdin's projections of the states", "program": "our DFT code", "known_error": "In our tests on 61 crystals, our DFT code and VASP agreed within 0.05 eV on a centre and 1 point on a share nine times in ten, but another choice of orbitals often changes a share by 10 to 60% of itself, and typically moves a centre by 0.1 eV, or by 0.3 for an early metal's d and 0.7 for a metal's p."}, "notes": ["Our DFT code projects the states on free atoms' orbitals, made orthogonal by Löwdin's method, and our own script averages over energy, so counts and shares are approximate.", "A shell's centre is the mean energy of the middle 80% of its filled states, over all its element's atoms, and its marks are the means around their 10% and 90% points. Its count includes its share of the bonds, so a formally empty shell has one too.", "Energies are from the valence-band top, and states are counted down to −12 eV. A shell may have gaps between its marks, so its centre is a mean and needn't be a level. Weight in a distant band can pull a mark far out, and the centre too.", "The shares of the highest filled and the lowest empty state are means over any states that are degenerate with them. Those within 0.3 eV can differ, since a flatter band nearby can outweigh that state.", "The rest of the states lies in shells that aren't named, such as most elements' outer s, or in no orbital, as between the atoms.", "The remaining notes are on the crystal's structure and ground state.", "In a crystal of molecules, the gap in r²SCAN+rVV10 was typically 35 to 45% narrower than by G₀W₀ in our tests."], "caution": "Some of these results are doubtful; see the notes after them.", "values": {"filled_shells": {"C 2p": {"electrons_per_atom": 2.8, "centre_eV": -4.89, "lower_mark_eV": -9.3, "upper_mark_eV": -1.2}, "H 1s": {"electrons_per_atom": 0.7, "centre_eV": -5.69, "lower_mark_eV": -10.0, "upper_mark_eV": -3.0}, "O 2p": {"electrons_per_atom": 4.7, "centre_eV": -3.08, "lower_mark_eV": -6.8, "upper_mark_eV": -0.3}, "N 2p": {"electrons_per_atom": 3.7, "centre_eV": -5.98, "lower_mark_eV": -10.3, "upper_mark_eV": -0.7}, "Cl 3p": {"electrons_per_atom": 5.1, "centre_eV": -3.42, "lower_mark_eV": -6.8, "upper_mark_eV": -1.7}}, "shares_within_0.3_eV_of_the_valence_band_top_percent": {"C 2p": 58, "N 2p": 21, "O 2p": 14, "Cl 3p": 3, "H 1s": 1, "the rest": 2}, "shares_within_0.3_eV_of_the_conduction_band_bottom_percent": {"C 2p": 69, "O 2p": 12, "N 2p": 9, "H 1s": 4, "Cl 3p": 1, "the rest": 6}, "shares_of_the_highest_filled_state_percent": {"C 2p": 59, "N 2p": 19, "O 2p": 16, "Cl 3p": 4, "H 1s": 1, "the rest": 2}, "shares_of_the_lowest_empty_state_percent": {"C 2p": 66, "O 2p": 12, "N 2p": 9, "H 1s": 6, "Cl 3p": 1, "the rest": 7}}, "structure": {"cell": {"a": 5.7, "b": 10.126, "c": 13.181, "alpha": 77.56, "beta": 86.25, "gamma": 77.4}, "sites": [["C", "2i", 0.0112, 0.2219, 0.4021], ["C", "2i", 0.0311, 0.8647, 0.6715], ["C", "2i", 0.069, 0.0832, 0.1515], ["C", "2i", 0.1246, 0.143, 0.2305], ["C", "2i", 0.1822, 0.1657, 0.4784], ["C", "2i", 0.204, 0.0893, 0.0596], ["C", "2i", 0.2377, 0.5538, 0.7858], ["C", "2i", 0.2367, 0.2373, 0.5527], ["C", "2i", 0.2952, 0.5775, 0.6799], ["C", "2i", 0.2992, 0.5513, 0.2826], ["C", "2i", 0.3198, 0.2077, 0.2159], ["C", "2i", 0.3539, 0.1831, 0.7405], ["C", "2i", 0.3597, 0.5719, 0.1773], ["C", "2i", 0.3963, 0.1559, 0.045], ["C", "2i", 0.4105, 0.4792, 0.8577], ["C", "2i", 0.4292, 0.1622, 0.631], ["C", "2i", 0.4542, 0.2143, 0.1236], ["C", "2i", 0.4733, 0.4764, 0.3538], ["H", "2i", -0.001, 0.9723, 0.6287], ["H", "2i", 0.0841, 0.9662, 0.8385], ["H", "2i", 0.0565, 0.5912, 0.8123], ["H", "2i", 0.0822, 0.5995, 0.5496], ["H", "2i", 0.1196, 0.5923, 0.3094], ["H", "2i", 0.1587, 0.0431, -0.0014], ["H", "2i", 0.2202, 0.8371, 0.6935], ["H", "2i", 0.1857, 0.1492, 0.7643], ["H", "2i", 0.2759, 0.0597, 0.4819], ["H", "2i", 0.3236, 0.2919, 0.7441], ["H", "2i", 0.3647, 0.2557, 0.2761], ["H", "2i", 0.3648, 0.4596, 0.9398], ["H", "2i", 0.408, 0.7968, 0.3935], ["H", "2i", 0.3963, 0.7337, 0.8873], ["H", "2i", 0.4266, 0.4578, 0.4359], ["H", "2i", 0.4743, 0.0522, 0.629], ["H", "2i", 0.4994, 0.1628, 0.9727], ["H", "2i", 0.4917, 0.1242, 0.796], ["O", "2i", 0.1321, 0.3588, 0.5559], ["N", "2i", 0.1198, 0.6492, 0.6051], ["Cl", "2i", 0.1436, 0.6657, 0.0872]], "relaxed_in": "r²SCAN+rVV10", "starting_structure": "a measured one from the Crystallography Open Database"}, "ground_state": {"method": "r²SCAN+rVV10", "program": "our DFT code", "energy_above_hull_meV_per_atom": 192, "magnetic_order": "none"}, "notes_on_the_results": {"notes": ["What a shell has below the lowest energy that is counted, as in the 2s bands of N, O and F, is left out, so its count can be short. That limit may run through a band here, so the marks and centres of N 2p may depend on it."]}, "run_times": {"this_property": ["Our DFT code, r²SCAN+rVV10 single point with density of states (78 atoms, 45 k-points, 300-point k-mesh for the density of states): 5.3 min on 16 vCPUs (Intel Xeon)."]}}